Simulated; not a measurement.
{"formula": "K2PuCl5", "space_group": "Pnma", "property": "a calculation that gave no result", "of": {"calculation": "the electrons' response", "settings": {"functional": "hse06"}}, "method": {"name": "the electrons' response in HSE06, for the crystal as relaxed in r²SCAN+rVV10", "program": "dft"}, "notes": ["The remaining notes are on the crystal's structure and ground state.", "A partly filled 5f shell has several states in r²SCAN, and a calculation can end in one that is up to 0.1 eV per atom above the lowest, with another gap and another ranking of the magnetic orders.", "r²SCAN puts the filled 5f levels of plutonium too high and the empty ones too low, so the real gap may be much wider than r²SCAN's, as it was by 1.5 to 2 eV in our tests of three dioxides.", "With spin–orbit coupling a gap in r²SCAN+rVV10 is usually too narrow, so it needn't be nearer the real one than the gap without.", "r²SCAN+rVV10 can choose the wrong magnetic order, or give one to a crystal that really has none."], "caution": "The crystal's structure or ground state is in some doubt; see the notes after the results.", "structure": {"cell": {"a": 12.495, "b": 8.747, "c": 7.839}, "sites": [["K", "8d", 0.1699, 0.0065, 0.0574], ["Pu", "4c", 0.0041, 0.25, 0.5703], ["Cl", "4c", 0.0063, 0.25, 0.928], ["Cl", "4c", 0.1851, 0.25, 0.3736], ["Cl", "4c", 0.2921, 0.25, 0.8376], ["Cl", "8d", 0.0778, 0.5413, 0.6706]], "relaxed_in": "r²SCAN+rVV10", "starting_structure": "a measured one from the Crystallography Open Database"}, "ground_state": {"method": "r²SCAN+rVV10", "program": "dft", "energy_above_hull_meV_per_atom": 0, "magnetic_order": "ferromagnetic", "kind_of_order_is_decided_in_this_method": false}, "notes_on_the_results": {"notes": ["It was stopped before it finished.", "The remaining notes are on the crystal's structure and ground state.", "The ground state's moments on plutonium are the spins alone, without the orbital moments that spin–orbit coupling brings. The real moments on plutonium, and their order, may be quite different, or they may vanish.", "The magnetic order is undecided, since the lowest states are too close to rank with confidence.", "The ground state's band edges weren't searched for again with spin–orbit coupling, so its gap with that may be too wide."]}, "run_times": {"this_calculation": ["HSE06 single point (32 atoms, 12 k-points, spin-polarised): 46 min on 16 vCPUs (Intel Xeon).", "HSE06 DFPT permittivity and Born charges with their ground state, unfinished (32 atoms, 12 k-points, spin-polarised): 10 h on 32 vCPUs (Intel Xeon).", "Together these used 332 vCPU-hours."]}}